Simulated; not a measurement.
{"formula": "SnGeSe4", "space_group": "P-42c", "property": "effective masses", "method": {"name": "r²SCAN+rVV10 without spin–orbit coupling or phonons, as the bare bands' conductivity masses, averaged over each edge's carriers at 300 K", "program": "The DFT code and BoltzTraP2 26.3.1", "known_error": "In our tests against HSE06 with spin–orbit coupling, r²SCAN's mean masses were 8% off for the electrons of 12 semiconductors and 13% off for the holes of nine, which were mostly too light."}, "notes": ["A carrier's mass is the harmonic mean over directions.", "The distance to the next band is the least at one k-point, among the states within 0.1 eV of the edge.", "Spin–orbit coupling on its heavy atoms can change the masses markedly."], "caution": "The crystal's structure or ground state is in some doubt; see the notes after the results.", "values": {"electron_mass_mₑ": 0.2, "electron_masses_by_direction_mₑ": {"in the ab plane": 0.2, "along c": 0.19}, "electron_density_of_states_mass_mₑ": 0.19, "effective_density_of_conduction_states_at_300_K_per_cm3": 2e+18, "conduction_bottom_at": "Γ", "distance_to_the_next_conduction_band_eV": 0.86, "hole_mass_mₑ": 1.2, "hole_masses_by_direction_mₑ": {"in the ab plane": 1.8, "along c": 0.73}, "hole_density_of_states_mass_mₑ": 1.2, "effective_density_of_valence_states_at_300_K_per_cm3": 3.3e+19, "valence_top_at": "Γ", "distance_to_the_next_valence_band_eV": 0.27}, "structure": {"cell": {"a": 5.866, "c": 9.937}, "sites": [["Sn", "2e", 0, 0, 0], ["Ge", "2b", 0.5, 0, 0.25], ["Se", "8n", 0.2611, 0.2757, 0.6258]], "relaxed_in": "r²SCAN+rVV10", "starting_structure": "a calculated one from the Alexandria database"}, "ground_state": {"method": "r²SCAN+rVV10", "program": "dft", "energy_above_hull_meV_per_atom": 39, "magnetic_order": "none"}, "notes_on_the_results": {"notes": ["The remaining notes are on the crystal's structure and ground state.", "At its size, the gap in r²SCAN+rVV10 is typically 20 to 40% too narrow, by our tests, and can be under half the real one."]}, "run_times": {"this_property": ["r²SCAN+rVV10 single point with band energies (12 atoms, 64 k-points, bands at 24 k-points): 30 s on 4 vCPUs (AMD EPYC).", "r²SCAN+rVV10 single point with band energies, 5 runs (12 atoms, 64 k-points): from 23 s (bands at 84 k-points) to 45 s (bands at 251 k-points) on 16 vCPUs (AMD EPYC), summing to 2.8 min.", "BoltzTraP2, band interpolation and Boltzmann transport (12 atoms, 4 bands, 464 irreducible k-points): 9 s on 4 vCPUs (Intel Xeon).", "Together these used 48 vCPU-minutes."]}}